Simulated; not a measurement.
{"formula": "SrCa(O2)2", "space_group": "C2", "property": "surface energy and band edges", "of": {"face": "(1 1 1)", "terminations": ["O, with Sr at 0.12 Å, O at 0.26 Å and O at 0.39 Å beneath it as cut", "O, with Ca at 0.25 Å, O at 0.52 Å and O at 0.65 Å beneath it as cut"]}, "method": {"name": "r²SCAN on a slab", "program": "dft"}, "notes": ["The cut breaks 9.4 Ca–O (2.38 to 2.44 Å) and 9.4 Sr–O (2.53 to 2.55 Å) bonds per nm², for the two new faces together.", "The slab's two sides differ, so its energy and stress are their means, and any pair of numbers is in the order of the terminations.", "The slab is bare and stoichiometric. A learned potential (PET-OMat) chose its cut.", "The remaining notes are on the crystal's structure and ground state.", "The gap in r²SCAN is typically 20 to 30% too narrow, by our tests."], "caution": "Some of these results are doubtful; see the notes after them.", "values": {"mean_surface_energy_J_per_m2": null, "ionisation_energy_eV": null, "electron_affinity_eV": null}, "structure": {"cell": {"a": 7.008, "b": 3.729, "c": 7.229, "beta": 118.41}, "sites": [["Sr", "2a", 0, 0, 0], ["Ca", "2b", 0, 0.2978, 0.5], ["O", "4c", 0.2298, -0.0021, 0.8198], ["O", "4c", 0.2502, 0.7995, 0.6507]], "relaxed_in": "r²SCAN", "starting_structure": "a calculated one from the Open Quantum Materials Database", "slab": {"atoms": 42, "thickness_A": 18.2, "surface_cell": {"a": 3.97, "b": 8.13, "gamma": 99.1}}}, "ground_state": {"method": "r²SCAN", "program": "dft", "energy_above_hull_meV_per_atom": 18, "magnetic_order": "none"}, "notes_on_the_results": {"notes": ["As cut, the slab has an electric field inside, from a polar cut or from charge that passes between its sides, and it wasn't relaxed. Another termination of this face needn't have one. Such a field tilts a slab's levels, and makes its energy depend on its thickness. So its figures are unreliable, and none is given as a value."], "on_the_method": {"known_error": "None applies, since it gives no value."}}, "run_times": {"this_property": ["The learned potential PET-OMat, first guess at the structure, which DFT may not use (6 atoms): 8 s on 4 vCPUs (AMD EPYC).", "The learned potential PET-OMat, screening and relaxations of candidate slabs, 4 runs (at most 128 atoms): from 66 s (1 face) to 4.5 min (15 faces) on 16 vCPUs (AMD EPYC), summing to 8.5 min.", "r²SCAN relaxation in a fixed cell (30 atoms, 15 k-points, cell with vacuum, 4 steps): 51 s on 4 vCPUs (Intel Xeon 6975P-C).", "r²SCAN single point, 3 runs: from 13 s (6 atoms, 144 k-points) to 25 s (30 atoms, 18 k-points, cell with vacuum) on 4 vCPUs, summing to 52 s.", "r²SCAN relaxation in a fixed cell, 8 runs (cell with vacuum): from 20 s (30 atoms, 15 k-points, 6 steps) to 68 s (54 atoms, 30 k-points, 5 steps) on 16 vCPUs (AMD EPYC), summing to 4.3 min.", "r²SCAN single point, 8 runs: from 15 s (36 atoms, 12 k-points, cell with vacuum) to 91 s (54 atoms, 75 k-points, cell with vacuum) on 16 vCPUs (AMD EPYC), summing to 4.6 min.", "r²SCAN single point, 6 runs: from 10 s (6 atoms, 144 k-points) to 39 s (30 atoms, 18 k-points, cell with vacuum) on 4 vCPUs (AMD EPYC), summing to 2.6 min.", "r²SCAN single point with band energies, 4 runs (cell with vacuum): from 51 s (42 atoms, 18 k-points, bands at 26 k-points) to 2.1 min (54 atoms, 75 k-points, bands at 21 k-points) on 16 vCPUs (AMD EPYC), summing to 4.8 min.", "r²SCAN single point with band energies, 2 runs (6 atoms, bands at 1 k-point): 5 s (64 k-points) and 6 s (98 k-points) on 4 vCPUs (AMD EPYC).", "HSE06 single point with band energies (6 atoms, 64 k-points, bands at 2 k-points): 8 s on 16 vCPUs (AMD EPYC).", "HSE06 single point, 4 runs (cell with vacuum): from 43 s (30 atoms, 8 k-points) to 2.2 min (36 atoms, 12 k-points) on 16 vCPUs (AMD EPYC), summing to 4.5 min.", "Together these used 7.4 vCPU-hours.", "These runs were for 5 cuts of its faces together."]}}